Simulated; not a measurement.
{"series": "Ions by the loss of X from Si(OEt)2X2, in the gas", "what_changes": "the ligand X", "about": "These values are gathered from the members' own records, and the series may have further members that aren't given here. A pair of members is compared in the methods that have both. The methods disagree on it if two put it in opposite orders, each by more than any stated margin, and it's otherwise too close to tell if one is within that margin. Signs are counted likewise. A percentage is null where the mean size is within the margin. Agreement between methods doesn't show that they're right.", "quantities": [{"quantity": "the threshold at 0 K of dissociative attachment, with the electron on what is lost, in eV", "methods_and_checks": ["A threshold is the least energy that an electron has to bring for the parts at rest, with no barrier or resonance calculated, and a negative one means that the step gives out energy. Single points in PySCF, in a triple-zeta basis with diffuse functions (quadruple zeta for CCSD(T)), on ωB97X-D3(BJ) structures, with a shared spin–orbit shift and, unless the value is vertical, zero-point energy. A member may never have been made. Each ion has the lowest form that any start reached. Other isomers weren't searched for, and may lie lower. Thresholds of attachment aren't checked against measurements."], "members": [{"member": "e⁻ + SiH2(OEt)2 → SiH(OEt)2 + H⁻ (X = H)", "ωB97M-V": 3.31, "PBE0-D3(BJ)": 3.24, "r²SCAN-D4": 3.14, "B2GP-PLYP-D3(BJ)": 3.44, "CCSD(T)": 3.35}, {"member": "e⁻ + SiMe2(OEt)2 → SiMe(OEt)2 + CH3⁻ (X = Me)", "ωB97M-V": 4.1, "PBE0-D3(BJ)": 3.97, "r²SCAN-D4": 3.86, "B2GP-PLYP-D3(BJ)": 4.02, "CCSD(T)": 4.02}, {"member": "e⁻ + Si(OH)2(OEt)2 → Si(OH)(OEt)2 + OH⁻ (X = OH, hydroxo)", "ωB97M-V": 4.24, "PBE0-D3(BJ)": 4.06, "r²SCAN-D4": 4.01, "B2GP-PLYP-D3(BJ)": 4.1, "CCSD(T)": 4.16}], "agreement": {"margin": 0.05, "all methods": {"on_each_member's_sign": {"agree": 3, "disagree": 0}, "on_each_pair's_order": {"agree": 3, "disagree": 0}}, "PBE0-D3(BJ) against ωB97M-V": {"on_each_member's_sign": {"agree": 3, "disagree": 0}, "on_each_pair's_order": {"agree": 3, "disagree": 0}, "mean_difference": -0.127, "mean_absolute_difference_as_percent_of_the_mean_size": 3.3, "mean_absolute_difference_in_changes_between_members_as_percent_of_their_mean_size": 11.8}, "r²SCAN-D4 against ωB97M-V": {"on_each_member's_sign": {"agree": 3, "disagree": 0}, "on_each_pair's_order": {"agree": 3, "disagree": 0}, "mean_difference": -0.213, "mean_absolute_difference_as_percent_of_the_mean_size": 5.5, "mean_absolute_difference_in_changes_between_members_as_percent_of_their_mean_size": 7.5}, "B2GP-PLYP-D3(BJ) against ωB97M-V": {"on_each_member's_sign": {"agree": 3, "disagree": 0}, "on_each_pair's_order": {"agree": 3, "disagree": 0}, "mean_difference": -0.03, "mean_absolute_difference_as_percent_of_the_mean_size": 3.0, "mean_absolute_difference_in_changes_between_members_as_percent_of_their_mean_size": 29.0}, "CCSD(T) against ωB97M-V": {"on_each_member's_sign": {"agree": 3, "disagree": 0}, "on_each_pair's_order": {"agree": 3, "disagree": 0}, "mean_difference": -0.04, "mean_absolute_difference_as_percent_of_the_mean_size": 1.7, "mean_absolute_difference_in_changes_between_members_as_percent_of_their_mean_size": 12.9}}}, {"quantity": "the threshold at 0 K of dissociative ionisation, in eV", "methods_and_checks": ["A threshold is the least energy that an electron has to bring for the parts at rest, with no barrier or resonance calculated, and a negative one means that the step gives out energy. Single points in PySCF, in a triple-zeta basis with diffuse functions (quadruple zeta for CCSD(T)), on ωB97X-D3(BJ) structures, with a shared spin–orbit shift and, unless the value is vertical, zero-point energy. A member may never have been made. Each ion has the lowest form that any start reached. Other isomers weren't searched for, and may lie lower. The check that follows covers only the members that are marked as within it. On 16 measured thresholds of dissociative ionisation (of halomethanes, three hydrides and three carbonyls), ωB97M-V is off by a mean of 0.25 eV (2.1%), which passes the limit of 3% that was set beforehand, as do its trends."], "members": [{"member": "e⁻ + SiH2(OEt)2 → SiH(OEt)2⁺ + H + 2 e⁻ (X = H)", "ωB97M-V": 10.11, "PBE0-D3(BJ)": 10.06, "r²SCAN-D4": 10.11, "B2GP-PLYP-D3(BJ)": 10.04, "CCSD(T)": 10.21}, {"member": "e⁻ + SiMe2(OEt)2 → SiMe(OEt)2⁺ + CH3 + 2 e⁻ (X = Me)", "ωB97M-V": 9.77, "PBE0-D3(BJ)": 9.72, "r²SCAN-D4": 9.59, "B2GP-PLYP-D3(BJ)": 9.65, "CCSD(T)": 9.83}, {"member": "e⁻ + Si(OH)2(OEt)2 → Si(OH)(OEt)2⁺ + OH + 2 e⁻ (X = OH, hydroxo)", "ωB97M-V": 11.87, "PBE0-D3(BJ)": 11.77, "r²SCAN-D4": 11.79, "B2GP-PLYP-D3(BJ)": 11.81, "CCSD(T)": 11.98}], "agreement": {"margin": 0.05, "all methods": {"on_each_member's_sign": {"agree": 3, "disagree": 0}, "on_each_pair's_order": {"agree": 3, "disagree": 0}}, "PBE0-D3(BJ) against ωB97M-V": {"on_each_member's_sign": {"agree": 3, "disagree": 0}, "on_each_pair's_order": {"agree": 3, "disagree": 0}, "mean_difference": -0.0667, "mean_absolute_difference_as_percent_of_the_mean_size": 0.6, "mean_absolute_difference_in_changes_between_members_as_percent_of_their_mean_size": 2.4}, "r²SCAN-D4 against ωB97M-V": {"on_each_member's_sign": {"agree": 3, "disagree": 0}, "on_each_pair's_order": {"agree": 3, "disagree": 0}, "mean_difference": -0.0867, "mean_absolute_difference_as_percent_of_the_mean_size": 0.8, "mean_absolute_difference_in_changes_between_members_as_percent_of_their_mean_size": 8.6}, "B2GP-PLYP-D3(BJ) against ωB97M-V": {"on_each_member's_sign": {"agree": 3, "disagree": 0}, "on_each_pair's_order": {"agree": 3, "disagree": 0}, "mean_difference": -0.0833, "mean_absolute_difference_as_percent_of_the_mean_size": 0.8, "mean_absolute_difference_in_changes_between_members_as_percent_of_their_mean_size": 2.9}, "CCSD(T) against ωB97M-V": {"on_each_member's_sign": {"agree": 3, "disagree": 0}, "on_each_pair's_order": {"agree": 3, "disagree": 0}, "mean_difference": 0.09, "mean_absolute_difference_as_percent_of_the_mean_size": 0.9, "mean_absolute_difference_in_changes_between_members_as_percent_of_their_mean_size": 2.4}}}, {"quantity": "the threshold at 0 K of dissociative attachment, with the electron on what remains, in eV", "methods_and_checks": ["A threshold is the least energy that an electron has to bring for the parts at rest, with no barrier or resonance calculated, and a negative one means that the step gives out energy. Single points in PySCF, in a triple-zeta basis with diffuse functions (quadruple zeta for CCSD(T)), on ωB97X-D3(BJ) structures, with a shared spin–orbit shift and, unless the value is vertical, zero-point energy. A member may never have been made. Each ion has the lowest form that any start reached. Other isomers weren't searched for, and may lie lower. Thresholds of attachment aren't checked against measurements."], "members": [{"member": "e⁻ + SiH2(OEt)2 → SiH(OEt)2⁻ + H (X = H)", "ωB97M-V": 2.66, "PBE0-D3(BJ)": 2.62, "r²SCAN-D4": 2.68, "B2GP-PLYP-D3(BJ)": 2.76, "CCSD(T)": 2.72}, {"member": "e⁻ + SiMe2(OEt)2 → SiMe(OEt)2⁻ + CH3 (X = Me)", "ωB97M-V": 2.88, "PBE0-D3(BJ)": 2.87, "r²SCAN-D4": 2.75, "B2GP-PLYP-D3(BJ)": 2.91, "CCSD(T)": 2.86}, {"member": "e⁻ + Si(OH)2(OEt)2 → Si(OH)(OEt)2⁻ + OH (X = OH, hydroxo)", "ωB97M-V": 4.38, "PBE0-D3(BJ)": 4.33, "r²SCAN-D4": 4.4, "B2GP-PLYP-D3(BJ)": 4.5, "CCSD(T)": 4.47}], "agreement": {"margin": 0.05, "all methods": {"on_each_member's_sign": {"agree": 3, "disagree": 0}, "on_each_pair's_order": {"agree": 3, "disagree": 0}}, "PBE0-D3(BJ) against ωB97M-V": {"on_each_member's_sign": {"agree": 3, "disagree": 0}, "on_each_pair's_order": {"agree": 3, "disagree": 0}, "mean_difference": -0.0333, "mean_absolute_difference_as_percent_of_the_mean_size": 1.0, "mean_absolute_difference_in_changes_between_members_as_percent_of_their_mean_size": 2.3}, "r²SCAN-D4 against ωB97M-V": {"on_each_member's_sign": {"agree": 3, "disagree": 0}, "on_each_pair's_order": {"agree": 3, "disagree": 0}, "mean_difference": -0.03, "mean_absolute_difference_as_percent_of_the_mean_size": 1.7, "mean_absolute_difference_in_changes_between_members_as_percent_of_their_mean_size": 8.7}, "B2GP-PLYP-D3(BJ) against ωB97M-V": {"on_each_member's_sign": {"agree": 3, "disagree": 0}, "on_each_pair's_order": {"agree": 3, "disagree": 0}, "mean_difference": 0.0833, "mean_absolute_difference_as_percent_of_the_mean_size": 2.5, "mean_absolute_difference_in_changes_between_members_as_percent_of_their_mean_size": 5.2}, "CCSD(T) against ωB97M-V": {"on_each_member's_sign": {"agree": 3, "disagree": 0}, "on_each_pair's_order": {"agree": 3, "disagree": 0}, "mean_difference": 0.0433, "mean_absolute_difference_as_percent_of_the_mean_size": 1.7, "mean_absolute_difference_in_changes_between_members_as_percent_of_their_mean_size": 6.4}}}]}